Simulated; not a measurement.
{"formula": "CoPdIrO6", "space_group": "P-31c", "property": "Bader charges", "method": {"name": "r²SCAN+U (U = 2.3 eV on Co), with Bader's analysis of the density", "program": "our DFT code", "known_error": "In our tests on over 100 crystals, our DFT code's and VASP's mean charges of an element differed by 0.01 e in the median, and by about 0.3 e at most, in perchlorates, where our DFT code's match a calculation with all the electrons."}, "notes": ["A Bader charge is not an oxidation state: in a salt it's usually smaller, and in an alloy it also counts how the atoms share the space.", "Our own script averages the atoms' charges, and gives any maximum of the density on a bond between two like atoms of a non-metal or metalloid to those atoms.", "Electrons between the atoms, as in an electride, count as an atom's unless the density has a maximum there.", "The values leave out spin–orbit coupling.", "The remaining notes are on the crystal's structure and ground state.", "The magnetic orders were compared without spin–orbit coupling, which is strong on Ir, and can change which is lowest.", "r²SCAN+U can choose the wrong magnetic order, or give one to a crystal that really has none."], "caution": "The crystal's structure or ground state is in some doubt; see the notes after the results.", "values": {"mean_charges_e": {"Co": 1.53, "Pd": 1.53, "Ir": 2.23, "O": -0.88}, "mean_basin_volumes_Å3": {"Co": 9.1, "Pd": 10.7, "Ir": 10.6, "O": 11.0}}, "structure": {"cell": {"a": 5.067, "c": 8.695}, "sites": [["Co", "2b", 0, 0, 0], ["Pd", "2c", "1/3", "2/3", 0.25], ["Ir", "2d", "2/3", "1/3", 0.25], ["O", "12i", 0.0092, 0.3534, 0.6283]], "relaxed_in": "r²SCAN+U (U = 2.3 eV on Co)", "starting_structure": "a calculated one from the Alexandria database"}, "ground_state": {"method": "r²SCAN+U", "program": "our DFT code", "energy_above_hull_meV_per_atom": 84, "magnetic_order": "ferrimagnetic", "kind_of_order_is_decided_in_this_method": false}, "notes_on_the_results": {"notes": ["The remaining notes are on the crystal's structure and ground state.", "The Co and Ir ions lie on a symmetry axis and, by a rough count from the net moment, may have their d level partly filled, and no run started from a Jahn–Teller distortion that alternates from ion to ion. So r²SCAN+U could have missed a gap that needs such a distortion, or an order of the orbitals or charges.", "The crystal comes out as a metal with its U, which suits insulators: a U favours moments, and an order of charges or orbitals that would open a gap can be missed.", "Spin–orbit coupling takes the ground state's density of states at the Fermi level from 0.09 to 0.22 per eV per atom."]}, "run_times": {"this_property": ["Our DFT code, r²SCAN+U single point with Bader charges (18 atoms, 600 k-points, spin-polarised): 41 s on 16 vCPUs (Intel Xeon)."]}}